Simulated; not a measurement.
{"formula": "K2TeO3", "space_group": "P-3", "property": "point defect", "of": {"defect": "V on Te's site"}, "method": {"name": "HSE06 supercell at one k-point, with the atoms held where r²SCAN left them after a search in PBEsol, and corrected for its size", "program": "VASP 6.6.1, with our DFT code for the band gap and the permittivities, and pydefect 0.10.1 for the correction", "known_error": "Twelve levels of V to Ni in five semiconductors, none an oxide or halide, lay 0.2 eV too near the valence band on average and up to 0.75."}, "notes": ["Charges from +1 to −1 were calculated, in a supercell of 72 atoms whose images lie 10.9 Å apart. There, at one mean-value k-point, away from Γ, VASP relaxed 14 defect structures with PBEsol, and then, with r²SCAN, the best at each charge that the defect held. A relaxation stops, often at its first step in the second functional, once it is predicted to gain under 4 meV more in the first or 8 meV in the second, and that gain is counted. One that runs out of steps may have up to 50 meV left. The size correction (after Kumagai and Oba) uses a static permittivity of 5.6 to 7.1 by axis.", "Only the nearest neighbours are listed, so longer bonds may be left out.", "The remaining notes are on the crystal's structure and ground state.", "The gap in r²SCAN is typically 20 to 30% too narrow, by our tests."], "caution": "Some of these results are doubtful; see the notes after them.", "structure": {"cell": {"a": 6.293, "c": 7.045}, "sites": [["K", "1a", 0, 0, 0], ["K", "1b", 0, 0, 0.5], ["K", "2d", "1/3", "2/3", 0.1211], ["Te", "2d", "1/3", "2/3", 0.6419], ["O", "6g", 0.1058, 0.3792, 0.7635]], "relaxed_in": "r²SCAN", "starting_structure": "a measured one from the Crystallography Open Database"}, "values": {"host_band_gap_eV": 4.76, "stable_charges": [1, -1], "transition_levels": [{"charges": "+1/-1", "above_valence_band_eV": 3.01, "below_conduction_band_eV": 1.74}]}, "ground_state": {"method": "r²SCAN", "program": "our DFT code", "energy_above_hull_meV_per_atom": 0, "magnetic_order": "none"}, "notes_on_the_results": {"notes": ["VASP then ran HSE06 on three of the defect's structures and on the perfect cell, with the atoms held. Those are the states that were stable in r²SCAN or might become so, with any other spin that lay lowest in PBEsol but that neither of the two could hold, and the hybrid hasn't tested any other charge. The valence-band top is the perfect cell's highest level, moved by r²SCAN's step from its k-point to the true top, and the gap of 4.8 eV is HSE06's by our DFT code. These values leave out spin–orbit coupling, which hardly changes the ground state's gap.", "As the Fermi level rises through the gap, the defect's charge goes from +1 to −1. (+1/−1) lies 3.01 eV above the valence-band top and 1.74 eV below the conduction-band bottom. It takes more than one electron at once (negative U), and there the charge 0 lies 0.26 eV higher.", "Counting from the valence-band top, the study from r²SCAN's energies, in the same gap, has (+1/−1) at 2.93 eV.", "At a charge of +1, it has 4 O at 1.68 to 1.91 Å, where Te had 3 O at 1.86 Å, and lies 0.5 Å off the site, and 2 O atoms have moved 1.8 to 1.9 Å towards the defect's site. At a charge of −1, it has 4 O at 1.72 Å, where Te had 3 O at 1.86 Å, and lies 0.5 Å off the site, and one O atom has moved 2.9 Å towards the defect's site.", "At a charge of −1, HSE06 leaves a force of 0.8 eV/Å, net of any in the perfect cell, on an atom, so that state might gain up to some tenths of an eV by relaxing.", "At a charge of 0 at least one starting structure didn't settle, or rearranged the whole cell, and is left out. Where V has a partly filled d or f shell, its levels are less sure, since its structures and spins come from semilocal functionals, and a hybrid too can misplace such a shell.", "HSE06 often makes so wide a gap too narrow, by a few tenths of an eV or, in the widest, by over 2 eV, so levels may lie further from one edge or both than is given, and one just inside the true gap may be missed.", "Another form of this crystal is 3 meV per atom lower, so this one may be unstable to a distortion that this supercell can't hold."]}, "run_times": {"this_property": ["Our DFT code, r²SCAN single point (12 atoms, 4×4×4 k-mesh): 8 s on 4 vCPUs (AMD EPYC).", "Our DFT code, HSE06 single point with band energies (12 atoms, 3×3×3 k-mesh, bands at 3 k-points): 43 s on 16 vCPUs (AMD EPYC).", "Our DFT code, r²SCAN single point with band energies (12 atoms, 81 k-points, bands at 4 k-points): 9 s on 4 vCPUs (AMD EPYC).", "Our DFT code, r²SCAN DFPT Γ-point phonons, permittivity and Born charges with their ground state (12 atoms, 4×4×4 k-mesh, further k-points of its own for the field's response): 24 s on 16 vCPUs (AMD EPYC).", "pydefect, finite-size charge corrections, 13 runs: 1 to 3 s each on 4 vCPUs (AMD EPYC), summing to 30 s.", "Its runs, timed or not, include those on the perfect crystal, and the semilocal search for the defect's structures."]}}